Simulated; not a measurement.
{"formula": "Y4C2PH", "space_group": "Cmcm", "property": "relaxed structure and formation energy", "method": {"name": "r²SCAN", "program": "dft", "known_error": "On compounds other than oxides and halides in our tests, it missed measured formation enthalpies by 0.06 eV per atom and volumes by 1.6% on average. Its competing phases and elements may have used any of our builds. Put on one zero, their energies agreed within 0.13 meV per atom in nine of ten, but about one magnetic run in fifty ended in another state."}, "notes": ["A learned potential took the relaxation's first steps, and DFT finished it. No distortion of lower symmetry was looked for, except any that an order of spins or orbitals brings, so the crystal may be unstable against one.", "The hull is built from a list of measured and predicted phases of these elements, in the same method. Most of those were relaxed by a learned potential and then loosely by DFT, which in a few left the potential's cell as it was.", "In our tests the cohesive energies of 22 transition metals missed by 0.4 eV per atom on average, and a compound carries its elements' errors in proportion.", "A label such as Y1 counts that element's sites, in the structure's order.", "Our list of phases has no other structure of this formula, so none was compared."], "caution": "Some of these results are doubtful; see the notes after them.", "values": {"formation_energy_eV_per_atom": -0.901, "energy_above_hull_meV_per_atom": 0, "cohesive_energy_eV_per_atom": 5.58, "band_gap_eV": 0.0, "states_at_fermi_level_per_eV_per_atom": 0.008, "unenhanced_sommerfeld_coefficient_mJ_per_K2_per_mol_of_atoms": 0.02, "density_g_per_cm3": 4.83, "volume_Å3_per_atom": 17.68, "magnetic_order": "none", "dimensions_of_bonding": 3, "is_polar": false, "nearest_neighbours_Å": {"Y–H": 2.18, "Y–C": 2.45, "Y–P": 2.82}, "neighbours": {"Y1": "4 C at 2.59 Å, 2 P at 3.41 Å and 12 Y at 3.49 to 3.73 Å [YC₄P₂ octahedron, uneven bonds]", "Y2": "2 H at 2.18 Å (118° apart), 2 C at 2.53 Å, 2 P at 2.82 Å and 4 Y at 3.56 Å", "Y3": "1 H at 2.22 Å, 3 C (1 at 2.45 and 2 at 2.53 Å), 2 P at 2.96 Å and 10 Y at 3.33 to 3.73 Å [YHC₃P₂ octahedron, angles 78 to 105°]", "C": "6 Y (1 at 2.45, 3 at 2.53 and 2 at 2.59 Å)", "P": "8 Y (2 at 2.82, 4 at 2.96 and 2 at 3.41 Å)", "H": "4 Y (2 at 2.18 and 2 at 2.22 Å)"}, "lowest_mixture_of_other_formulas": [{"formula": "Y3C2H", "space_group": "Immm", "share_of_atoms": 0.75, "formation_energy_eV_per_atom": -0.545, "structure_is_by_analogy": true}, {"formula": "YP", "space_group": "Fm-3m", "share_of_atoms": 0.25, "formation_energy_eV_per_atom": -1.872, "structure_is_from": "the Materials Project"}], "energy_above_that_mixture_meV_per_atom": -24}, "structure": {"cell": {"a": 3.733, "b": 12.11, "c": 12.514}, "sites": [["Y", "4a", 0, 0, 0], ["Y", "4c", 0, 0.4385, 0.25], ["Y", "8f", 0, 0.2651, 0.6094], ["C", "8f", 0, 0.3658, 0.0602], ["P", "4c", 0, 0.1126, 0.25], ["H", "4c", 0, 0.846, 0.25]], "relaxed_in": "r²SCAN", "before_relaxation": {"source": "a calculated one from the Alexandria database", "space_group": "Cmcm", "cell": {"a": 3.735, "b": 12.117, "c": 12.553}, "sites": [["Y", "4a", 0, 0, 0], ["Y", "4c", 0, 0.4393, 0.25], ["Y", "8f", 0, 0.2655, 0.6096], ["C", "8f", 0, 0.3663, 0.0603], ["P", "4c", 0, 0.1134, 0.25], ["H", "4c", 0, 0.8458, 0.25]]}}, "notes_on_the_results": {"notes": ["The states at the Fermi level are averaged over about 0.1 eV. The mesh of k-points doesn't resolve so few, so they and the Sommerfeld coefficient are only rough.", "Through its 4 C and 2 P, Y1 shares edges with 12 Y, and corners with 10 Y (Y–C/P–Y 133 to 177°). Through its 2 C, 2 P and 2 H, Y2 shares edges with 12 Y, and corners with 6 Y (Y–C/P–Y 142 to 170°). Through its 3 C, 2 P and 1 H, Y3 shares a face with 1 Y, edges with 10 Y, and corners with 9 Y (Y–C/P–Y 120 to 177°).", "The formation energy is relative to hcp Y (ferromagnetic in r²SCAN, unlike the real metal; the moments lower that metal by about 40 meV per Y atom), graphite, black P (measured enthalpies usually start from red P or else from white P, which lies higher) and H₂ molecules.", "No lower state came from starting with parallel spins.", "Any gap is under 0.05 eV, as the valence and conduction bands touch or nearly do.", "Its bands, in r²SCAN, touch or overlap only slightly, and that functional can close a real gap."]}, "run_times": {"relaxation_and_ground_state": ["The learned potential PET-MAD, first guess at the structure, which DFT may not use (16 atoms): 16 s on 4 vCPUs (Intel Xeon).", "r²SCAN single point, 2 runs (16 atoms): 20 s (40 k-points, spin-polarised) and 27 s (180 k-points, light settings) on 4 vCPUs (Intel Xeon).", "r²SCAN single point, 3 runs (16 atoms): from 12 s to 20 s (both of those: 180 k-points, spin-polarised, light settings) on 16 vCPUs (Intel Xeon), summing to 50 s.", "r²SCAN relaxation (16 atoms, 180 k-points, 5 steps): 22 s on 16 vCPUs (Intel Xeon).", "r²SCAN single point with band energies, 4 runs (16 atoms, 192 k-points): from 10 s (bands at 13 k-points) to 21 s (bands at 11 k-points) on 16 vCPUs, summing to 62 s.", "Together these used 40 vCPU-minutes."]}}